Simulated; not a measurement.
{"formula": "Ce2TaNbN6", "space_group": "P2_1/c", "property": "refractive index and optical absorption", "method": {"name": "r²SCAN by independent particles, moved to HSE06's gap, without excitons, local fields, phonons or spin–orbit coupling", "program": "dft", "known_error": "In our tests on 54 crystals with direct gaps over 1.2 eV, it missed the refractive index measured below the gap by 3% on average, while Abbe numbers were about a quarter too high, and absorption near the edge was often only half the measured."}, "notes": ["The onsets share the error of HSE06's gap. In our three tests on gaps that end in an empty f level, HSE06 without spin–orbit coupling lay 0 to 1.1 eV above the measured optical gap."], "caution": "Some of these results are doubtful; see the notes after them.", "structure": {"cell": {"a": 5.591, "b": 5.699, "c": 9.717, "beta": 125.11}, "sites": [["Ce", "4e", 0.2567, 0.0455, 0.7501], ["Ta", "2a", 0, 0, 0], ["Nb", "2d", 0.5, 0, 0.5], ["N", "4e", 0.1481, 0.0315, 0.2496], ["N", "4e", 0.2494, 0.6966, 0.0527], ["N", "4e", 0.3551, 0.1956, 0.0528]], "relaxed_in": "r²SCAN", "starting_structure": "a calculated one from the Alexandria database"}, "values": {"refractive_index_at_long_wavelengths": 3.84, "electronic_permittivity": 14.7, "refractive_index_at_589_nm": 4.68, "refractive_index_at_589_nm_by_polarisation": {"along b": 4.44, "at 3° from a": 4.81, "nearly perpendicular to the ab plane": 4.79}, "birefringence_at_long_wavelengths": 0.067, "birefringence_at_589_nm": 0.375, "abbe_number": null, "onset_of_direct_absorption_at_1_per_μm_eV": 1.15, "onset_above_band_gap_eV": 0.11, "onset_of_direct_absorption_at_10_per_μm_eV": 1.68, "direct_absorption_at_589_nm_per_μm": 45, "efficiency_of_an_ideal_solar_cell_0.5_μm_thick_by_direct_absorption_percent": 27.9}, "ground_state": {"method": "r²SCAN", "program": "dft", "energy_above_hull_meV_per_atom": 38, "magnetic_order": "none"}, "notes_on_the_results": {"notes": ["Every transition is moved up by 0.60 eV, which makes the least direct gap 1.04 eV, as in HSE06. That is also its band gap.", "The transition across r²SCAN's least direct gap, at Γ, is weak: its Kane energy 2|p|²/m is 0.64 eV, as a mean over polarisations. The first transition at that point whose mean Kane energy is 1 eV or more lies 1.43 eV higher.", "Some polarisation reaches 1 per μm at 1.05 eV, and at 1.49 eV all of them do, a spread of 0.44 eV. The first polarisation lies along b and the last at 62° from c, 90° apart.", "Up to 8 eV, the mean ε₂, smoothed by 0.1 eV, has peaks of 20 at 2.2 eV and 11 at 5.1 eV.", "Light of 589 nm lies above the direct gap, so the index there is the real part of a complex one, which we haven't tested and which can change fast with the wavelength. The mean index doesn't rise from 656 nm to 486, where it is 5.38 and 3.52, so it has no Abbe number.", "Sunlight (AM1.5G) offers 46.1 mA/cm² above the band gap of 1.04 eV, of which a film 500 nm thick on a mirror, with no reflection at its front, absorbs 40.6. With only the radiative loss of a perfect absorber with that gap, a film's efficiency would be 27.9%. That is as uncertain as the absorption near the edge.", "The shift exceeds the gap that it corrects, so the strength of the absorption near the edge is uncertain. r²SCAN misplaces the f levels of Ce, so the transitions from or to them are unreliable.", "The remaining notes are on the crystal's structure and ground state.", "In r²SCAN, a gap as narrow as this crystal's is often half the real one, or less."]}, "run_times": {"this_property": ["HSE06 single point with band energies (20 atoms, 75 k-points, bands at 9 k-points): 6.9 min on 16 vCPUs (Intel Xeon).", "r²SCAN single point with independent-particle optics (20 atoms, 140 k-points, 205 bands, k·p interpolation between the k-points): 78 s on 16 vCPUs (Intel Xeon).", "r²SCAN single point with independent-particle optics (20 atoms, 140 k-points, 1 k-point for the optics, 92 empty bands): 27 s on 16 vCPUs (Intel Xeon).", "Together these used 2.3 vCPU-hours."]}}